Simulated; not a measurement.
{"formula": "Ba5V5O14", "space_group": "C2", "property": "band gap", "method": {"name": "HSE06, without phonons or spin–orbit coupling", "program": "dft", "known_error": "In our tests on seven magnetic oxides of Ti or V, HSE06's gap was 0.9 to 2.2 eV wider than the measured one."}, "notes": ["The least direct gap is taken within one spin.", "HSE06 can hold up moments and open a false gap in a compound that is really a metal, as many with one d electron or a mixed valence are.", "Coordinates of k are in the reciprocal axes of the conventional cell.", "The remaining notes are on the crystal's structure and ground state.", "r²SCAN+U can choose the wrong magnetic order, or give one to a crystal that really has none."], "caution": "Some of these results are doubtful; see the notes after them.", "structure": {"cell": {"a": 10.009, "b": 5.782, "c": 12.004, "beta": 90.45}, "sites": [["Ba", "2a", 0, 0, 0], ["Ba", "4c", 0.1674, 0.5317, 0.7672], ["Ba", "4c", 0.1662, 0.5331, 0.4243], ["V", "2b", 0, 0.0288, 0.5], ["V", "4c", -0.0003, 0.0315, 0.7129], ["V", "4c", 0.1671, 0.5338, 0.1298], ["O", "4c", 0.0732, 0.2586, 0.6034], ["O", "4c", 0.0791, 0.8087, 0.599], ["O", "4c", 0.0841, 0.2816, 0.1795], ["O", "4c", 0.0826, 0.7762, 0.1972], ["O", "4c", 0.1514, 0.0359, 0.3942], ["O", "4c", 0.1659, 0.0356, 0.8075], ["O", "4c", 0.1712, 0.6029, 0.9914]], "relaxed_in": "r²SCAN+U (U = 1 eV on V)", "starting_structure": "a calculated one from the Materials Project"}, "values": {"band_gap_eV": 1.96, "gap_type": "between opposite spins", "valence_top_at": "zone-boundary point k = (1, 0, 0)", "conduction_bottom_at": "Γ", "least_direct_gap_eV": 1.98, "least_direct_gap_at": "zone-boundary point k = (1, 0, 0)", "sizes_of_the_largest_moments_within_atomic_spheres_μB": {"V": 1.48}}, "ground_state": {"method": "r²SCAN+U", "program": "dft", "energy_above_hull_meV_per_atom": 1, "band_gap_eV": 0.52, "magnetic_order": "ferromagnetic", "kind_of_order_is_decided_in_this_method": false}, "notes_on_the_results": {"notes": ["Those differ slightly, which adds to the error of any difference between the runs, and can by itself fail a check.", "The valence top is in the majority spin, and the conduction bottom in the other.", "HSE06's result is from a start with the d or f orbitals filled another way.", "From the usual start a spin shrank or turned over, and the run ended 1 meV per atom higher, with no atom moved.", "The remaining notes are on the crystal's structure and ground state.", "The lowest calculated mixture of competing phases rests on the fitted energy of V, with which that metal's compounds are usually off by 0.1 eV for each of its atoms, and seldom by over 0.3. Alloys and other metal-rich compounds of V are left out in r²SCAN+U, and one of them might lower the mixture.", "The magnetic order is undecided, since the lowest states are too close to rank with confidence.", "The gap depends on the order: in r²SCAN+U and on the same k-points, another state, with opposed spins and no net moment, has a gap that is 0.06 eV wider."]}, "run_times": {"this_property": ["HSE06 single point with band energies (24 atoms, 24 k-points, bands at 2 k-points, spin-polarised): 12 min on 16 vCPUs (AMD EPYC).", "PBEsol+U single point, 2 runs (24 atoms, 9 k-points, spin-polarised): 14 to 17 s each on 4 vCPUs (AMD EPYC).", "PBEsol+U search for the lowest filling of the orbitals (24 atoms, 9 k-points, spin-polarised, light settings): 1.7 min on 4 vCPUs (AMD EPYC).", "HSE06 single point with band energies (24 atoms, 24 k-points, bands at 2 k-points, spin-polarised): 1.7 min on 16 vCPUs (AMD EPYC).", "Together these used 3.8 vCPU-hours."]}}